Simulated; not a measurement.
{"material": "V₃B₂ on ZnTe(001)", "family": "metallic compounds on III–V and II–VI semiconductors", "design": {"semiconductor": "ZnTe", "face": "(001)", "contact": "V3B2"}, "name": "V₃B₂ on ZnTe(001)", "semiconductor": "ZnTe", "semiconductor_face": "(001)", "contact": "V3B2", "contact_structure": "relaxed from COD 1510850", "contact_space_group": "P4/mbm", "spin": "none, so any magnetic order is left out", "terminating_element": null, "segregated_element": null, "method": "Periodic cells of alternating semiconductor and contact, each with two interfaces and its own orientation of the contact, which takes the strain. The learned potential PET-MAD chose each cell's endings and arrangement. Our DFT code then relaxed all but the semiconductor's middle in r²SCAN (PAW, 480 eV). A barrier joins r²SCAN's Fermi level to the bulk's HSE06 band edges through the electrostatic potential in that middle, with spin–orbit coupling in the valence edge. It and the interface energy are means of the cell's two interfaces. The interface energy is against the bulk semiconductor and the strained contact, whose strain energy is the learned potential's, at the chemical potentials given, which are in the middle of any range that is left free, and against the pure element for any added atoms. That with no reservoir has each cell at the potentials that favour it least, of those that the two crystals allow. A relaxation has settled once its forces are under 0.12 eV/Å and the next step promises under 0.03 eV, or once they are under 0.35 eV/Å and two steps have gained under 0.03 eV.", "check_against_measurements": {"summary": "This method failed its comparison with measurements on such contacts. Against 47 published barriers of cleanly laid contacts on III–V crystals, nearly all pure metals and two on an antimony-covered face, it was 0.30 eV off (root mean square), and 0.19 eV too low on average. The difference between two contacts on one crystal was 0.22 eV off, which is worse than the 0.17 eV of predicting none, though the difference between two semiconductors under one metal did beat that. These compounds, the ordered alloys and interface energies are unchecked. So these values are this method's, and aren't known to be a real contact's.", "properties": {}}, "notes": ["every interface is clean and at 0 K; the search lets the outer 3 to 4 Å of each crystal mix, which for a reactive metal can take up most or all of the contact, as that may be only 11 Å thick", "the search is short and can miss the lowest arrangement, and the barriers have no image lowering or band bending", "the k-mesh is shifted to leave out the zone's centre, so states at a band's very edge aren't sampled; a negative barrier means that the Fermi level lies in the band, and its size is rough", "VASP supplied the band edges' small steps from the k-mesh to the true extrema, and the spin–orbit shift", "the comparison with measurements above has no II–VI crystal; in a separate one, electron barriers on ZnS, ZnTe and CdTe were nearly 0.4 eV too low"], "caution": "Some of these results are doubtful; see the notes after them.", "electron_barrier_eV": 1.21, "hole_barrier_eV": 0.75, "hse06_band_gap_eV": 1.96, "interface_energy_J_per_m2": 2.02, "interface_energy_with_no_reservoir_J_per_m2": 3.22, "values_are": "means over the cells", "cells_without_a_result": 0, "barrier_standard_error_eV": 0.16, "barrier_standard_error_is": "from these cells' scatter", "chemical_potentials_against_the_elements_eV": {"Zn": -0.57, "Te": -0.57, "V": -0.66, "B": -0.99}, "cells": [{"contact_face": "(210)", "contact_strains_percent": [1.7, -4.1], "area_angstrom2": 74.8, "formula": "B32Te37V58Zn30", "electron_barrier_eV": 1.49, "hole_barrier_eV": 0.47, "interface_energy_J_per_m2": 1.95, "rough_electron_barriers_at_the_semiconductors_upper_and_lower_faces_from_the_field_in_its_middle_eV": [1.55, 1.43], "k_mesh": [4, 2, 1], "largest_force_eV_per_angstrom": 0.085, "relaxation_settled": true, "thickest_mixed_layer_angstrom": 0.0, "contact_atoms": 90, "contact_atoms_over_3.6_angstrom_from_the_semiconductors": 63, "structure_from_the_learned_potential": {"lattice_angstrom": [[4.324, 4.324, 0.0], [-8.647, 8.647, 0.0], [1.652, -4.99, 38.601]], "species": ["V", "V", "V", "V", "V", "V", "V", "V", "B", "B", "B", "B", "V", "V", "B", "B", "B", "B", "V", "V", "V", "V", "V", "V", "V", "V", "V", "V", "Te", "Te", "Te", "Te", "Zn", "Zn", "Zn", "Te", "Te", "Te", "Te", "Zn", "Zn", "Zn", "Zn", "Te", "Te", "Te", "Te", "Zn", "Zn", "Zn", "Zn", "Te", "Te", "Te", "Te", "Zn", "Zn", "Zn", "Zn", "Te", "Te", "Te", "Te", "Zn", "Zn", "Zn", "Zn", "Te", "Te", "Te", "Te", "Zn", "Zn", "Zn", "Zn", "Te", "Te", "Te", "Te", "Zn", "Zn", "Zn", "Zn", "Te", "Te", "Te", "Te", "Zn", "Zn", "Te", "Te", "Te", "Te", "Zn", "Te", "V", "V", "V", "V", "V", "V", "V", "V", "V", "V", "B", "B", "B", "B", "V", "V", "B", "B", "B", "B", "V", "V", "V", "V", "V", "V", "V", "V", "V", "V", "B", "B", "B", "B", "V", "V", "B", "B", "B", "B", "V", "V", "V", "V", "V", "V", "V", "V", "V", "V", "B", "B", "B", "B", "V", "V", "B", "B", "B", "B", "V", "V"], "cartesian_positions_angstrom": [[-3.806, 11.267, -17.558], [-5.97, 9.097, -17.551], [2.34, 2.964, -17.415], [0.193, 0.786, -17.415], [2.004, 5.452, -17.348], [-0.147, 3.302, -17.348], [-1.841, 9.287, -17.0], [-3.998, 7.124, -16.984], [-3.973, 4.941, -16.573], [-1.809, 7.096, -16.56], [-3.988, 9.272, -16.437], [-6.149, 7.119, -16.421], [-2.413, 3.399, -16.084], [-0.256, 5.556, -16.083], [-5.159, 10.447, -15.98], [-7.311, 8.292, -15.861], [-0.856, 1.852, -15.832], [1.314, 4.0, -15.71], [1.341, 1.806, -15.264], [3.504, 3.974, -15.253], [-0.373, 7.842, -15.064], [-2.571, 5.67, -15.015], [-3.218, 10.623, -14.921], [-5.337, 8.502, -14.872], [-5.08, 5.925, -14.819], [-2.837, 8.163, -14.818], [1.754, 5.807, -14.53], [-0.49, 3.589, -14.521], [-5.372, 10.717, -13.258], [-0.513, 5.918, -13.121], [-0.34, 1.381, -13.02], [-4.048, 7.017, -12.713], [-2.034, 9.502, -12.621], [-6.372, 10.795, -10.692], [-2.082, 6.435, -10.685], [-2.148, 4.04, -9.979], [-6.532, 8.396, -9.984], [-2.075, 8.876, -9.981], [2.122, 4.522, -9.93], [-4.404, 8.68, -8.458], [4.295, 4.329, -8.414], [-0.01, 4.296, -8.397], [-4.191, 4.352, -8.38], [0.004, 2.149, -6.852], [-0.021, 6.492, -6.878], [-4.299, 6.522, -6.89], [-4.328, 10.801, -6.882], [-2.162, 10.809, -5.35], [2.162, 2.162, -5.35], [2.162, 6.486, -5.35], [-2.162, 6.486, -5.35], [-6.486, 8.647, -3.822], [2.162, 4.324, -3.822], [-2.162, 4.324, -3.822], [-2.162, 8.647, -3.822], [0.0, 8.647, -2.293], [-4.324, 8.647, -2.293], [4.324, 4.324, -2.293], [0.0, 4.324, -2.293], [-4.324, 6.486, -0.764], [-4.324, 10.809, -0.764], [0.0, 2.162, -0.764], [0.0, 6.486, -0.764], [2.162, 6.486, 0.764], [-2.162, 6.486, 0.764], [-2.162, 10.809, 0.764], [2.162, 2.162, 0.764], [-2.162, 4.324, 2.293], [-2.162, 8.647, 2.293], [-6.486, 8.647, 2.293], [2.162, 4.324, 2.293], [4.324, 4.324, 3.822], [0.0, 4.324, 3.822], [0.0, 8.647, 3.822], [-4.324, 8.647, 3.822], [0.0, 2.162, 5.35], [0.0, 6.486, 5.35], [-4.324, 6.486, 5.35], [-4.324, 10.809, 5.35], [-2.168, 10.67, 6.834], [2.162, 2.249, 6.85], [2.142, 6.538, 6.942], [-2.166, 6.467, 6.946], [-6.238, 8.637, 8.104], [-1.906, 4.303, 8.499], [-2.332, 8.638, 8.498], [2.0, 4.29, 8.686], [0.149, 0.178, 9.116], [-4.284, 4.27, 9.359], [-3.03, 11.464, 11.331], [-5.163, 9.309, 11.357], [-0.082, 2.043, 11.599], [-0.255, 6.599, 11.572], [2.144, 4.121, 11.711], [-3.875, 5.795, 11.833], [-0.192, 4.325, 13.086], [1.976, 6.464, 13.094], [-4.246, 10.535, 13.459], [-6.391, 8.352, 13.464], [-1.719, 10.203, 13.501], [-3.923, 8.001, 13.497], [4.122, 4.348, 13.598], [1.943, 2.155, 13.599], [-1.948, 6.088, 13.84], [0.199, 8.231, 13.854], [-1.932, 3.893, 14.31], [0.252, 6.029, 14.4], [-1.942, 8.227, 14.468], [-4.099, 6.06, 14.576], [1.804, 4.475, 14.611], [-0.36, 2.321, 14.642], [-3.107, 9.389, 15.029], [-5.269, 7.229, 15.05], [-5.299, 11.583, 15.155], [-7.46, 9.419, 15.152], [-3.106, 11.548, 15.59], [-5.265, 9.387, 15.591], [-0.462, 4.574, 15.921], [1.707, 6.742, 15.922], [-0.801, 7.082, 16.009], [-2.949, 4.908, 16.012], [-3.289, 7.414, 16.15], [-1.131, 9.571, 16.151], [3.692, 4.752, 16.438], [1.53, 2.59, 16.437], [-4.927, 11.21, 16.875], [-7.089, 9.049, 16.876], [1.531, 4.751, 16.978], [-0.631, 2.589, 16.984], [-3.383, 9.666, 17.327], [-5.546, 7.505, 17.334], [0.366, 5.915, 17.579], [-1.795, 3.753, 17.58], [-1.834, 8.117, 17.748], [-3.995, 5.955, 17.749], [0.362, 8.08, 18.147], [-1.799, 5.919, 18.147], [-3.482, 11.927, 18.511], [-5.644, 9.765, 18.511], [2.677, 3.605, 18.588], [0.515, 1.442, 18.589], [2.354, 6.087, 18.669], [0.192, 3.925, 18.669], [-1.486, 9.931, 19.046], [-3.647, 7.77, 19.046], [-1.449, 7.733, 19.444], [-3.612, 5.571, 19.445], [-3.649, 9.936, 19.602], [-5.812, 7.775, 19.604], [0.095, 6.185, 19.868], [-2.068, 4.02, 19.862], [-4.817, 11.102, 20.186], [-6.98, 8.941, 20.191], [1.635, 4.646, 20.308], [-0.53, 2.48, 20.314], [3.825, 4.618, 20.74], [1.661, 2.454, 20.731]]}, "structure_relaxed_in_r2scan": {"lattice_angstrom": [[4.324, 4.324, 0.0], [-8.647, 8.647, 0.0], [1.634, -4.988, 38.599]], "species": ["V", "V", "V", "V", "V", "V", "V", "V", "B", "B", "B", "B", "V", "V", "B", "B", "B", "B", "V", "V", "V", "V", "V", "V", "V", "V", "V", "V", "Te", "Te", "Te", "Te", "Zn", "Zn", "Zn", "Te", "Te", "Te", "Te", "Zn", "Zn", "Zn", "Zn", "Te", "Te", "Te", "Te", "Zn", "Zn", "Zn", "Zn", "Te", "Te", "Te", "Te", "Zn", "Zn", "Zn", "Zn", "Te", "Te", "Te", "Te", "Zn", "Zn", "Zn", "Zn", "Te", "Te", "Te", "Te", "Zn", "Zn", "Zn", "Zn", "Te", "Te", "Te", "Te", "Zn", "Zn", "Zn", "Zn", "Te", "Te", "Te", "Te", "Zn", "Zn", "Te", "Te", "Te", "Te", "Zn", "Te", "V", "V", "V", "V", "V", "V", "V", "V", "V", "V", "B", "B", "B", "B", "V", "V", "B", "B", "B", "B", "V", "V", "V", "V", "V", "V", "V", "V", "V", "V", "B", "B", "B", "B", "V", "V", "B", "B", "B", "B", "V", "V", "V", "V", "V", "V", "V", "V", "V", "V", "B", "B", "B", "B", "V", "V", "B", "B", "B", "B", "V", "V"], "cartesian_positions_angstrom": [[-3.81, 11.276, -17.55], [-5.976, 9.108, -17.545], [2.338, 2.964, -17.43], [0.195, 0.786, -17.434], [2.004, 5.459, -17.359], [-0.151, 3.308, -17.357], [-1.836, 9.293, -17.013], [-4.0, 7.131, -17.011], [-3.975, 4.951, -16.578], [-1.816, 7.104, -16.567], [-3.982, 9.272, -16.453], [-6.148, 7.128, -16.428], [-2.424, 3.404, -16.108], [-0.251, 5.559, -16.097], [-5.153, 10.449, -15.984], [-7.307, 8.295, -15.866], [-0.863, 1.864, -15.858], [1.314, 3.999, -15.732], [1.329, 1.83, -15.276], [3.494, 4.003, -15.266], [-0.351, 7.839, -15.056], [-2.563, 5.645, -15.01], [-3.219, 10.622, -14.932], [-5.336, 8.522, -14.884], [-5.07, 5.946, -14.854], [-2.844, 8.156, -14.835], [1.734, 5.792, -14.552], [-0.508, 3.628, -14.551], [-5.365, 10.744, -13.274], [-0.502, 5.895, -13.129], [-0.33, 1.39, -13.083], [-4.07, 7.068, -12.73], [-1.83, 9.283, -12.675], [-6.383, 10.808, -10.72], [-2.174, 6.436, -10.598], [-2.141, 4.029, -9.98], [-6.558, 8.414, -9.984], [-2.056, 8.887, -10.006], [2.11, 4.532, -9.936], [-4.448, 8.683, -8.443], [4.278, 4.338, -8.408], [-0.013, 4.3, -8.389], [-4.186, 4.342, -8.376], [0.003, 2.153, -6.853], [-0.021, 6.49, -6.875], [-4.3, 6.521, -6.896], [-4.328, 10.806, -6.884], [-2.162, 10.809, -5.35], [2.162, 2.162, -5.35], [2.162, 6.486, -5.35], [-2.162, 6.486, -5.35], [-6.486, 8.647, -3.822], [2.162, 4.324, -3.822], [-2.162, 4.324, -3.822], [-2.162, 8.647, -3.822], [0.0, 8.647, -2.293], [-4.324, 8.647, -2.293], [4.324, 4.324, -2.293], [0.0, 4.324, -2.293], [-4.324, 6.486, -0.764], [-4.324, 10.809, -0.764], [0.0, 2.162, -0.764], [0.0, 6.486, -0.764], [2.162, 6.486, 0.764], [-2.162, 6.486, 0.764], [-2.162, 10.809, 0.764], [2.162, 2.162, 0.764], [-2.162, 4.324, 2.293], [-2.162, 8.647, 2.293], [-6.486, 8.647, 2.293], [2.162, 4.324, 2.293], [4.324, 4.324, 3.822], [0.0, 4.324, 3.822], [0.0, 8.647, 3.822], [-4.324, 8.647, 3.822], [0.0, 2.162, 5.35], [0.0, 6.486, 5.35], [-4.324, 6.486, 5.35], [-4.324, 10.809, 5.35], [-2.174, 10.668, 6.843], [2.17, 2.219, 6.853], [2.141, 6.572, 6.912], [-2.159, 6.486, 6.933], [-6.218, 8.623, 8.126], [-1.883, 4.318, 8.477], [-2.318, 8.633, 8.527], [2.032, 4.282, 8.686], [0.169, 0.248, 9.127], [-4.252, 4.414, 9.328], [-3.059, 11.477, 11.394], [-5.267, 9.398, 11.418], [-0.11, 2.037, 11.5], [-0.216, 6.523, 11.67], [2.074, 4.154, 11.561], [-3.88, 5.784, 11.836], [-0.169, 4.216, 13.142], [2.058, 6.43, 13.144], [-4.254, 10.533, 13.494], [-6.421, 8.36, 13.477], [-1.702, 10.188, 13.495], [-3.931, 7.983, 13.488], [4.064, 4.383, 13.562], [1.888, 2.196, 13.562], [-1.936, 6.059, 13.853], [0.211, 8.211, 13.862], [-1.939, 3.883, 14.338], [0.256, 6.009, 14.411], [-1.954, 8.221, 14.45], [-4.108, 6.064, 14.559], [1.795, 4.469, 14.655], [-0.372, 2.316, 14.694], [-3.11, 9.378, 15.025], [-5.28, 7.227, 15.055], [-5.317, 11.585, 15.162], [-7.474, 9.417, 15.163], [-3.118, 11.54, 15.591], [-5.271, 9.388, 15.596], [-0.466, 4.571, 15.942], [1.696, 6.733, 15.942], [-0.81, 7.079, 16.01], [-2.959, 4.905, 16.017], [-3.295, 7.41, 16.135], [-1.137, 9.565, 16.136], [3.683, 4.745, 16.443], [1.523, 2.584, 16.441], [-4.934, 11.205, 16.876], [-7.099, 9.044, 16.877], [1.517, 4.751, 17.001], [-0.646, 2.589, 17.005], [-3.392, 9.662, 17.32], [-5.552, 7.501, 17.327], [0.355, 5.913, 17.588], [-1.805, 3.751, 17.593], [-1.846, 8.118, 17.744], [-4.007, 5.954, 17.742], [0.35, 8.083, 18.146], [-1.814, 5.92, 18.144], [-3.494, 11.926, 18.509], [-5.654, 9.764, 18.51], [2.668, 3.602, 18.589], [0.505, 1.441, 18.592], [2.34, 6.088, 18.673], [0.18, 3.928, 18.672], [-1.497, 9.934, 19.037], [-3.66, 7.769, 19.038], [-1.463, 7.735, 19.434], [-3.628, 5.575, 19.44], [-3.665, 9.939, 19.594], [-5.83, 7.78, 19.594], [0.08, 6.189, 19.87], [-2.086, 4.028, 19.866], [-4.827, 11.1, 20.174], [-6.992, 8.94, 20.183], [1.62, 4.649, 20.301], [-0.545, 2.483, 20.303], [3.811, 4.625, 20.737], [1.643, 2.456, 20.731]]}}, {"contact_face": "(210)", "contact_strains_percent": [1.8, -4.1], "area_angstrom2": 112.2, "formula": "B48Te57V87Zn47", "electron_barrier_eV": 1.2, "hole_barrier_eV": 0.76, "interface_energy_J_per_m2": 2.1, "rough_electron_barriers_at_the_semiconductors_upper_and_lower_faces_from_the_field_in_its_middle_eV": [1.08, 1.32], "k_mesh": [4, 2, 1], "largest_force_eV_per_angstrom": 0.102, "relaxation_settled": true, "thickest_mixed_layer_angstrom": 0.0, "contact_atoms": 135, "contact_atoms_over_3.6_angstrom_from_the_semiconductors": 93, "structure_from_the_learned_potential": {"lattice_angstrom": [[8.647, 0.0, 0.0], [0.0, 12.971, 0.0], [1.923, -1.163, 39.008]], "species": ["V", "V", "V", "V", "V", "V", "V", "V", "V", "V", "V", "V", "B", "B", "B", "B", "B", "B", "V", "V", "V", "B", "B", "B", "B", "B", "B", "V", "V", "V", "V", "V", "V", "V", "V", "V", "V", "V", "V", "V", "V", "V", "Te", "Zn", "Te", "Te", "Te", "Te", "Te", "Te", "Te", "Zn", "Zn", "Zn", "Zn", "Zn", "Te", "Te", "Te", "Te", "Te", "Te", "Zn", "Zn", "Zn", "Zn", "Zn", "Zn", "Te", "Te", "Te", "Te", "Te", "Te", "Zn", "Zn", "Zn", "Zn", "Zn", "Zn", "Te", "Te", "Te", "Te", "Te", "Te", "Zn", "Zn", "Zn", "Zn", "Zn", "Zn", "Te", "Te", "Te", "Te", "Te", "Te", "Zn", "Zn", "Zn", "Zn", "Zn", "Zn", "Te", "Te", "Te", "Te", "Te", "Te", "Zn", "Zn", "Zn", "Zn", "Zn", "Zn", "Te", "Te", "Te", "Te", "Te", "Te", "Zn", "Zn", "Zn", "Zn", "Zn", "Zn", "Te", "Te", "Te", "Te", "Te", "Te", "Zn", "Zn", "Zn", "Zn", "Te", "Te", "Zn", "Te", "Te", "Te", "Te", "Te", "V", "V", "V", "V", "V", "V", "V", "V", "V", "V", "V", "V", "V", "V", "V", "B", "B", "B", "B", "B", "B", "V", "V", "V", "B", "B", "B", "B", "B", "B", "V", "V", "V", "V", "V", "V", "V", "V", "V", "V", "V", "V", "V", "V", "V", "B", "B", "B", "B", "B", "B", "V", "V", "V", "B", "B", "B", "B", "B", "B", "V", "V", "V", "V", "V", "V", "V", "V", "V", "V", "V", "V", "V", "V", "V", "B", "B", "B", "B", "B", "B", "V", "V", "V", "B", "B", "B", "B", "B", "B", "V", "V", "V"], "cartesian_positions_angstrom": [[5.134, 12.785, -17.958], [8.035, 12.778, -17.951], [2.258, 12.782, -17.944], [6.589, 1.953, -17.823], [3.699, 1.954, -17.807], [0.832, 1.951, -17.801], [5.152, 4.1, -17.721], [8.031, 4.098, -17.714], [2.269, 4.115, -17.7], [5.136, 9.858, -17.376], [2.255, 9.847, -17.353], [8.024, 9.851, -17.35], [6.584, 8.198, -16.954], [3.687, 8.177, -16.939], [0.832, 8.181, -16.925], [6.577, 11.472, -16.842], [3.698, 11.474, -16.84], [0.825, 11.466, -16.809], [6.586, 5.849, -16.465], [3.723, 5.852, -16.43], [0.832, 5.835, -16.425], [6.586, 0.227, -16.396], [3.688, 0.233, -16.308], [0.833, 0.217, -16.301], [3.727, 3.539, -16.183], [0.828, 3.535, -16.176], [6.585, 3.468, -16.169], [8.04, 1.824, -15.738], [5.138, 1.821, -15.736], [2.27, 1.87, -15.677], [8.036, 7.676, -15.425], [5.133, 7.708, -15.432], [2.26, 7.689, -15.307], [5.138, 11.96, -15.292], [8.014, 11.919, -15.268], [2.271, 11.889, -15.241], [3.651, 9.773, -15.231], [6.503, 9.816, -15.187], [0.786, 9.777, -15.118], [7.953, 4.428, -14.831], [5.227, 4.449, -14.818], [2.31, 4.352, -14.742], [6.585, 0.625, -13.739], [6.617, 6.343, -13.71], [0.758, 6.191, -13.502], [0.628, 2.583, -13.406], [3.919, 6.363, -13.405], [3.933, 2.595, -13.367], [7.668, 8.917, -13.05], [0.868, 11.771, -13.036], [4.731, 10.691, -13.031], [2.268, 9.371, -12.954], [6.588, 3.97, -12.528], [2.265, 2.03, -11.168], [2.23, 6.452, -11.08], [6.198, 10.8, -10.474], [2.114, 8.805, -10.158], [6.537, 4.422, -9.997], [6.536, 0.24, -9.978], [2.284, 12.816, -9.904], [6.331, 8.376, -9.881], [2.203, 4.25, -9.824], [0.052, 0.004, -8.454], [8.545, 8.652, -8.462], [4.415, 0.065, -8.388], [4.464, 4.301, -8.403], [8.583, 4.288, -8.381], [4.236, 8.658, -8.368], [4.34, 2.192, -6.843], [4.298, 6.467, -6.879], [4.313, 10.832, -6.877], [0.008, 2.144, -6.868], [0.012, 6.489, -6.904], [8.652, 10.801, -6.91], [6.486, 10.809, -5.35], [6.486, 2.162, -5.35], [6.486, 6.486, -5.35], [2.162, 10.809, -5.35], [2.162, 2.162, -5.35], [2.162, 6.486, -5.35], [6.486, 12.971, -3.822], [6.486, 4.324, -3.822], [6.486, 8.647, -3.822], [2.162, 12.971, -3.822], [2.162, 4.324, -3.822], [2.162, 8.647, -3.822], [0.0, 8.647, -2.293], [0.0, 0.0, -2.293], [0.0, 4.324, -2.293], [4.324, 8.647, -2.293], [4.324, 0.0, -2.293], [4.324, 4.324, -2.293], [0.0, 10.809, -0.764], [0.0, 2.162, -0.764], [0.0, 6.486, -0.764], [4.324, 10.809, -0.764], [4.324, 2.162, -0.764], [4.324, 6.486, -0.764], [2.162, 6.486, 0.764], [2.162, 10.809, 0.764], [2.162, 2.162, 0.764], [6.486, 6.486, 0.764], [6.486, 10.809, 0.764], [6.486, 2.162, 0.764], [2.162, 8.647, 2.293], [2.162, 12.971, 2.293], [2.162, 4.324, 2.293], [6.486, 8.647, 2.293], [6.486, 12.971, 2.293], [6.486, 4.324, 2.293], [4.324, 4.324, 3.822], [4.324, 8.647, 3.822], [4.324, 0.0, 3.822], [8.647, 4.324, 3.822], [8.647, 8.647, 3.822], [8.647, 0.0, 3.822], [4.324, 6.486, 5.35], [4.324, 10.809, 5.35], [4.324, 2.162, 5.35], [8.647, 6.486, 5.35], [8.647, 10.809, 5.35], [8.647, 2.162, 5.35], [6.497, 2.315, 6.844], [6.496, 6.5, 6.899], [6.48, 10.649, 6.833], [2.165, 2.177, 6.905], [2.142, 6.562, 6.867], [2.172, 10.654, 6.854], [6.542, 12.966, 8.19], [6.207, 4.364, 8.454], [6.254, 8.626, 8.479], [2.349, 8.606, 8.496], [2.205, 12.894, 8.384], [2.184, 4.423, 8.541], [8.618, 8.58, 9.347], [8.485, 3.89, 9.393], [4.427, 0.366, 9.666], [-0.027, 12.608, 9.733], [8.585, 1.839, 11.225], [4.252, 2.648, 11.232], [2.508, 4.854, 11.281], [8.365, 10.552, 11.587], [0.08, 6.706, 11.675], [3.039, 10.382, 11.645], [5.354, 6.747, 11.721], [5.576, 12.486, 11.984], [1.329, 8.721, 13.046], [7.073, 8.588, 13.069], [4.128, 8.573, 13.168], [2.735, 3.345, 13.422], [5.647, 3.352, 13.426], [8.529, 3.401, 13.432], [7.061, 1.26, 13.472], [1.323, 1.304, 13.504], [4.189, 1.205, 13.53], [7.07, 5.47, 13.593], [1.361, 5.456, 13.637], [4.116, 5.441, 13.663], [1.317, 11.246, 13.881], [7.077, 11.274, 13.935], [4.184, 11.302, 13.971], [5.62, 9.615, 14.343], [8.509, 9.589, 14.405], [2.735, 9.593, 14.466], [8.522, 12.926, 14.494], [2.731, 12.906, 14.515], [5.642, 12.92, 14.625], [8.512, 7.294, 14.676], [5.619, 7.279, 14.686], [2.734, 7.284, 14.734], [8.511, 1.676, 15.046], [5.636, 1.673, 15.066], [2.745, 1.667, 15.076], [8.515, 4.968, 15.168], [5.623, 4.956, 15.17], [2.74, 4.947, 15.223], [7.071, 3.3, 15.585], [4.189, 3.281, 15.605], [1.303, 3.29, 15.608], [7.064, 9.036, 15.945], [4.189, 9.044, 15.969], [1.293, 9.036, 15.97], [8.512, 11.187, 16.021], [5.633, 11.173, 16.039], [2.737, 11.188, 16.041], [1.3, 0.352, 16.166], [7.083, 0.359, 16.17], [4.182, 0.354, 16.182], [4.188, 6.077, 16.507], [1.298, 6.084, 16.503], [7.065, 6.083, 16.481], [2.745, 4.406, 16.921], [8.508, 4.413, 16.901], [5.628, 4.409, 16.902], [2.745, 7.712, 17.043], [8.501, 7.712, 17.032], [5.626, 7.711, 17.031], [2.744, 2.106, 17.361], [8.512, 2.11, 17.35], [5.63, 2.111, 17.359], [2.743, 9.438, 17.617], [8.501, 9.438, 17.606], [5.629, 9.436, 17.61], [2.741, 12.757, 17.776], [8.514, 12.757, 17.771], [5.628, 12.761, 17.776], [4.185, 11.076, 18.151], [1.302, 11.074, 18.149], [7.068, 11.078, 18.146], [4.188, 3.872, 18.546], [1.303, 3.871, 18.542], [7.069, 3.873, 18.536], [2.744, 5.989, 18.634], [8.506, 5.99, 18.621], [5.626, 5.988, 18.626], [4.183, 8.107, 18.714], [1.3, 8.107, 18.714], [7.065, 8.107, 18.708], [4.186, 0.906, 19.091], [1.306, 0.904, 19.087], [7.068, 0.905, 19.084], [2.746, 12.191, 19.461], [8.51, 12.188, 19.453], [5.623, 12.194, 19.459], [2.747, 2.542, 19.642], [8.511, 2.542, 19.631], [5.628, 2.544, 19.638], [2.743, 9.868, 19.894], [8.508, 9.87, 19.88], [5.62, 9.871, 19.885], [2.744, 4.267, 20.224], [8.511, 4.268, 20.214], [5.631, 4.269, 20.22], [2.743, 7.566, 20.353], [8.508, 7.571, 20.338], [5.616, 7.566, 20.342], [4.184, 5.889, 20.771], [1.305, 5.898, 20.765], [7.065, 5.902, 20.752]]}, "structure_relaxed_in_r2scan": {"lattice_angstrom": [[8.647, 0.0, 0.0], [0.0, 12.971, 0.0], [1.924, -1.153, 39.01]], "species": ["V", "V", "V", "V", "V", "V", "V", "V", "V", "V", "V", "V", "B", "B", "B", "B", "B", "B", "V", "V", "V", "B", "B", "B", "B", "B", "B", "V", "V", "V", "V", "V", "V", "V", "V", "V", "V", "V", "V", "V", "V", "V", "Te", "Zn", "Te", "Te", "Te", "Te", "Te", "Te", "Te", "Zn", "Zn", "Zn", "Zn", "Zn", "Te", "Te", "Te", "Te", "Te", "Te", "Zn", "Zn", "Zn", "Zn", "Zn", "Zn", "Te", "Te", "Te", "Te", "Te", "Te", "Zn", "Zn", "Zn", "Zn", "Zn", "Zn", "Te", "Te", "Te", "Te", "Te", "Te", "Zn", "Zn", "Zn", "Zn", "Zn", "Zn", "Te", "Te", "Te", "Te", "Te", "Te", "Zn", "Zn", "Zn", "Zn", "Zn", "Zn", "Te", "Te", "Te", "Te", "Te", "Te", "Zn", "Zn", "Zn", "Zn", "Zn", "Zn", "Te", "Te", "Te", "Te", "Te", "Te", "Zn", "Zn", "Zn", "Zn", "Zn", "Zn", "Te", "Te", "Te", "Te", "Te", "Te", "Zn", "Zn", "Zn", "Zn", "Te", "Te", "Zn", "Te", "Te", "Te", "Te", "Te", "V", "V", "V", "V", "V", "V", "V", "V", "V", "V", "V", "V", "V", "V", "V", "B", "B", "B", "B", "B", "B", "V", "V", "V", "B", "B", "B", "B", "B", "B", "V", "V", "V", "V", "V", "V", "V", "V", "V", "V", "V", "V", "V", "V", "V", "B", "B", "B", "B", "B", "B", "V", "V", "V", "B", "B", "B", "B", "B", "B", "V", "V", "V", "V", "V", "V", "V", "V", "V", "V", "V", "V", "V", "V", "V", "B", "B", "B", "B", "B", "B", "V", "V", "V", "B", "B", "B", "B", "B", "B", "V", "V", "V"], "cartesian_positions_angstrom": [[5.135, 12.79, -17.953], [8.033, 12.786, -17.949], [2.257, 12.782, -17.94], [6.586, 1.954, -17.822], [3.698, 1.946, -17.804], [0.828, 1.948, -17.804], [5.149, 4.094, -17.73], [8.027, 4.094, -17.721], [2.266, 4.099, -17.73], [5.128, 9.851, -17.37], [2.25, 9.85, -17.35], [8.022, 9.848, -17.349], [6.587, 8.195, -16.942], [3.672, 8.172, -16.951], [0.832, 8.178, -16.928], [6.58, 11.461, -16.86], [3.7, 11.468, -16.843], [0.821, 11.462, -16.821], [6.582, 5.853, -16.477], [3.711, 5.843, -16.459], [0.836, 5.833, -16.452], [6.588, 0.205, -16.39], [3.686, 0.213, -16.292], [0.832, 0.205, -16.294], [3.714, 3.54, -16.197], [0.838, 3.536, -16.177], [6.58, 3.493, -16.172], [8.04, 1.843, -15.758], [5.132, 1.83, -15.744], [2.266, 1.881, -15.68], [8.056, 7.655, -15.405], [5.101, 7.686, -15.456], [2.261, 7.634, -15.322], [5.156, 11.947, -15.298], [8.007, 11.898, -15.263], [2.271, 11.868, -15.255], [3.643, 9.749, -15.24], [6.499, 9.797, -15.196], [0.812, 9.778, -15.131], [7.963, 4.456, -14.854], [5.185, 4.467, -14.832], [2.32, 4.371, -14.764], [6.596, 0.637, -13.763], [6.593, 6.352, -13.73], [0.759, 6.18, -13.48], [0.61, 2.602, -13.418], [3.915, 6.409, -13.374], [3.926, 2.596, -13.374], [7.768, 9.026, -13.084], [0.913, 11.801, -13.044], [4.716, 10.678, -13.041], [2.221, 9.329, -12.949], [6.581, 4.022, -12.542], [2.264, 2.063, -11.179], [2.233, 6.468, -11.075], [6.208, 10.812, -10.468], [2.112, 8.827, -10.142], [6.531, 4.419, -10.0], [6.537, 0.252, -9.948], [2.277, 12.844, -9.896], [6.341, 8.377, -9.906], [2.196, 4.265, -9.803], [0.055, 0.008, -8.444], [8.54, 8.652, -8.474], [4.41, 0.069, -8.379], [4.462, 4.311, -8.401], [8.576, 4.294, -8.377], [4.245, 8.663, -8.383], [4.341, 2.195, -6.834], [4.3, 6.483, -6.875], [4.315, 10.83, -6.872], [0.005, 2.148, -6.856], [0.01, 6.498, -6.899], [8.652, 10.797, -6.905], [6.486, 10.809, -5.35], [6.486, 2.162, -5.35], [6.486, 6.486, -5.35], [2.162, 10.809, -5.35], [2.162, 2.162, -5.35], [2.162, 6.486, -5.35], [6.486, 12.971, -3.822], [6.486, 4.324, -3.822], [6.486, 8.647, -3.822], [2.162, 12.971, -3.822], [2.162, 4.324, -3.822], [2.162, 8.647, -3.822], [0.0, 8.647, -2.293], [0.0, 0.0, -2.293], [0.0, 4.324, -2.293], [4.324, 8.647, -2.293], [4.324, 0.0, -2.293], [4.324, 4.324, -2.293], [0.0, 10.809, -0.764], [0.0, 2.162, -0.764], [0.0, 6.486, -0.764], [4.324, 10.809, -0.764], [4.324, 2.162, -0.764], [4.324, 6.486, -0.764], [2.162, 6.486, 0.764], [2.162, 10.809, 0.764], [2.162, 2.162, 0.764], [6.486, 6.486, 0.764], [6.486, 10.809, 0.764], [6.486, 2.162, 0.764], [2.162, 8.647, 2.293], [2.162, 12.971, 2.293], [2.162, 4.324, 2.293], [6.486, 8.647, 2.293], [6.486, 12.971, 2.293], [6.486, 4.324, 2.293], [4.324, 4.324, 3.822], [4.324, 8.647, 3.822], [4.324, 0.0, 3.822], [8.647, 4.324, 3.822], [8.647, 8.647, 3.822], [8.647, 0.0, 3.822], [4.324, 6.486, 5.35], [4.324, 10.809, 5.35], [4.324, 2.162, 5.35], [8.647, 6.486, 5.35], [8.647, 10.809, 5.35], [8.647, 2.162, 5.35], [6.497, 2.326, 6.845], [6.501, 6.505, 6.896], [6.483, 10.652, 6.835], [2.164, 2.183, 6.914], [2.136, 6.561, 6.868], [2.172, 10.663, 6.859], [6.561, 12.968, 8.184], [6.18, 4.378, 8.44], [6.238, 8.631, 8.471], [2.367, 8.609, 8.483], [2.212, 12.905, 8.389], [2.176, 4.426, 8.542], [8.621, 8.634, 9.269], [8.46, 3.932, 9.389], [4.448, 0.344, 9.679], [-0.012, 12.625, 9.767], [8.534, 1.902, 11.221], [4.246, 2.659, 11.276], [2.445, 4.79, 11.298], [8.322, 10.541, 11.573], [0.108, 6.654, 11.687], [3.01, 10.406, 11.673], [5.373, 6.778, 11.764], [5.585, 12.494, 11.994], [1.304, 8.729, 13.064], [7.106, 8.544, 13.11], [4.095, 8.562, 13.19], [2.736, 3.377, 13.468], [5.67, 3.375, 13.454], [8.523, 3.432, 13.457], [7.045, 1.274, 13.471], [1.316, 1.334, 13.488], [4.198, 1.193, 13.527], [7.061, 5.474, 13.631], [1.363, 5.448, 13.664], [4.146, 5.442, 13.68], [1.31, 11.226, 13.885], [7.073, 11.249, 13.954], [4.18, 11.287, 13.968], [5.619, 9.596, 14.361], [8.512, 9.586, 14.434], [2.712, 9.581, 14.49], [8.519, 12.936, 14.483], [2.719, 12.928, 14.507], [5.647, 12.926, 14.624], [8.51, 7.284, 14.691], [5.62, 7.274, 14.707], [2.729, 7.273, 14.758], [8.51, 1.676, 15.05], [5.64, 1.672, 15.082], [2.74, 1.667, 15.075], [8.52, 4.967, 15.196], [5.629, 4.945, 15.201], [2.745, 4.94, 15.236], [7.076, 3.295, 15.606], [4.191, 3.274, 15.606], [1.296, 3.284, 15.617], [7.061, 9.034, 15.965], [4.183, 9.038, 15.978], [1.294, 9.038, 15.996], [8.51, 11.189, 16.021], [5.63, 11.167, 16.037], [2.733, 11.19, 16.041], [1.299, 0.346, 16.16], [7.08, 0.342, 16.17], [4.182, 0.34, 16.176], [4.193, 6.076, 16.507], [1.303, 6.087, 16.507], [7.07, 6.085, 16.494], [2.748, 4.402, 16.93], [8.51, 4.414, 16.915], [5.629, 4.404, 16.916], [2.744, 7.712, 17.057], [8.503, 7.712, 17.04], [5.624, 7.709, 17.037], [2.746, 2.107, 17.354], [8.512, 2.112, 17.346], [5.627, 2.106, 17.359], [2.743, 9.442, 17.635], [8.501, 9.441, 17.62], [5.625, 9.437, 17.624], [2.741, 12.76, 17.778], [8.512, 12.758, 17.773], [5.627, 12.76, 17.776], [4.185, 11.081, 18.156], [1.299, 11.079, 18.152], [7.068, 11.083, 18.152], [4.188, 3.871, 18.546], [1.304, 3.874, 18.548], [7.068, 3.874, 18.545], [2.743, 5.991, 18.638], [8.508, 5.992, 18.629], [5.623, 5.988, 18.631], [4.182, 8.11, 18.719], [1.3, 8.111, 18.725], [7.065, 8.11, 18.715], [4.185, 0.901, 19.092], [1.306, 0.902, 19.086], [7.065, 0.901, 19.085], [2.744, 12.192, 19.463], [8.508, 12.19, 19.457], [5.624, 12.194, 19.462], [2.745, 2.542, 19.636], [8.512, 2.543, 19.625], [5.627, 2.54, 19.633], [2.741, 9.871, 19.904], [8.511, 9.874, 19.888], [5.621, 9.873, 19.894], [2.744, 4.267, 20.226], [8.509, 4.274, 20.221], [5.627, 4.269, 20.222], [2.74, 7.569, 20.355], [8.508, 7.577, 20.348], [5.612, 7.571, 20.344], [4.18, 5.888, 20.762], [1.305, 5.901, 20.776], [7.062, 5.905, 20.762]]}}, {"contact_face": "(110)", "contact_strains_percent": [1.7, -5.2], "area_angstrom2": 93.5, "formula": "B48Te43V88Zn34", "electron_barrier_eV": 0.93, "hole_barrier_eV": 1.03, "interface_energy_J_per_m2": 2.0, "rough_electron_barriers_at_the_semiconductors_upper_and_lower_faces_from_the_field_in_its_middle_eV": [1.37, 0.49], "depth_of_the_deepest_atom_whose_bonding_differs_from_the_bulks_angstrom": 4.6, "k_mesh": [4, 2, 1], "largest_force_eV_per_angstrom": 0.049, "relaxation_settled": true, "thickest_mixed_layer_angstrom": 0.0, "contact_atoms": 136, "contact_atoms_over_3.6_angstrom_from_the_semiconductors": 105, "structure_from_the_learned_potential": {"lattice_angstrom": [[4.324, 4.324, 0.0], [-12.971, 8.647, 0.0], [-0.746, -0.032, 38.68]], "species": ["B", "B", "B", "B", "B", "B", "B", "B", "V", "V", "V", "V", "V", "V", "V", "V", "B", "B", "B", "B", "V", "V", "V", "V", "V", "V", "V", "V", "V", "V", "V", "V", "V", "V", "V", "V", "Te", "Te", "Te", "Te", "Te", "Zn", "Te", "Te", "Zn", "Zn", "Zn", "Zn", "Te", "Te", "Te", "Te", "Te", "Zn", "Zn", "Zn", "Zn", "Zn", "Te", "Te", "Te", "Te", "Te", "Zn", "Zn", "Zn", "Zn", "Zn", "Te", "Te", "Te", "Te", "Te", "Zn", "Zn", "Zn", "Zn", "Zn", "Te", "Te", "Te", "Te", "Te", "Zn", "Zn", "Zn", "Zn", "Zn", "Te", "Te", "Te", "Te", "Te", "Zn", "Zn", "Zn", "Zn", "Zn", "Te", "Te", "Te", "Te", "Te", "Zn", "Zn", "Zn", "Te", "Zn", "Te", "Te", "Te", "Te", "Te", "V", "V", "V", "V", "V", "V", "V", "V", "V", "V", "V", "V", "V", "V", "V", "V", "B", "B", "B", "B", "V", "V", "V", "V", "V", "V", "V", "V", "B", "B", "B", "B", "B", "B", "B", "B", "B", "B", "B", "B", "V", "V", "V", "V", "V", "V", "V", "V", "V", "V", "V", "V", "V", "V", "V", "V", "B", "B", "B", "B", "V", "V", "V", "V", "B", "B", "B", "B", "B", "B", "B", "B", "V", "V", "V", "V", "B", "B", "B", "B", "V", "V", "V", "V", "V", "V", "V", "V", "V", "V", "V", "V", "V", "V", "V", "V", "B", "B", "B", "B"], "cartesian_positions_angstrom": [[-7.126, 9.01, -14.666], [-10.543, 8.066, -14.662], [-8.368, 10.243, -14.656], [-2.964, 4.836, -14.648], [-0.805, 6.999, -14.644], [-9.304, 6.828, -14.651], [0.433, 5.758, -14.642], [-1.728, 3.598, -14.636], [-7.086, 6.793, -14.62], [-10.585, 10.283, -14.615], [-5.17, 4.881, -14.608], [-4.923, 8.958, -14.602], [0.472, 3.552, -14.596], [-3.004, 7.045, -14.595], [-8.426, 12.444, -14.598], [-1.692, 1.387, -14.586], [-5.03, 6.927, -13.688], [0.339, 1.511, -13.672], [-2.884, 9.082, -13.662], [2.508, 3.67, -13.657], [-8.832, 8.531, -13.443], [-3.437, 3.133, -13.395], [-1.262, 5.305, -13.388], [-6.682, 10.702, -13.344], [-6.492, 8.291, -12.523], [-11.174, 8.777, -12.515], [-3.62, 5.496, -12.479], [-9.061, 10.866, -12.486], [-8.628, 6.176, -12.458], [-1.462, 7.672, -12.439], [1.089, 5.077, -12.43], [-1.065, 2.923, -12.432], [-6.113, 5.88, -12.156], [1.401, 2.588, -12.112], [-3.951, 7.989, -12.094], [3.599, 4.748, -12.084], [-8.9, 8.503, -10.852], [-3.326, 3.1, -10.755], [-1.368, 5.379, -10.727], [-7.756, 11.897, -10.407], [-5.607, 9.26, -10.288], [-0.109, 1.867, -9.966], [2.025, 3.956, -9.924], [-6.484, 4.632, -9.904], [-4.412, 4.27, -8.388], [-4.173, 8.663, -8.227], [0.095, 4.419, -8.19], [-8.626, 8.796, -8.157], [-0.085, 2.081, -7.098], [-8.623, 6.54, -6.856], [-8.658, 10.986, -6.906], [-0.013, 6.56, -6.82], [-4.278, 6.454, -6.922], [-6.486, 10.809, -5.35], [-2.162, 6.486, -5.35], [-6.486, 6.486, -5.35], [2.162, 2.162, -5.35], [-2.162, 2.162, -5.35], [-10.809, 8.647, -3.822], [-2.162, 8.647, -3.822], [-6.486, 8.647, -3.822], [2.162, 4.324, -3.822], [-2.162, 4.324, -3.822], [-4.324, 8.647, -2.293], [0.0, 4.324, -2.293], [-4.324, 4.324, -2.293], [-8.647, 8.647, -2.293], [4.324, 4.324, -2.293], [-8.647, 6.486, -0.764], [0.0, 6.486, -0.764], [-4.324, 6.486, -0.764], [-8.647, 10.809, -0.764], [0.0, 2.162, -0.764], [-2.162, 6.486, 0.764], [2.162, 2.162, 0.764], [-2.162, 2.162, 0.764], [-6.486, 6.486, 0.764], [-6.486, 10.809, 0.764], [-2.162, 8.647, 2.293], [2.162, 4.324, 2.293], [-2.162, 4.324, 2.293], [-6.486, 8.647, 2.293], [-10.809, 8.647, 2.293], [0.0, 4.324, 3.822], [-8.647, 8.647, 3.822], [4.324, 4.324, 3.822], [-4.324, 4.324, 3.822], [-4.324, 8.647, 3.822], [0.0, 6.486, 5.35], [-8.647, 10.809, 5.35], [0.0, 2.162, 5.35], [-4.324, 6.486, 5.35], [-8.647, 6.486, 5.35], [2.158, 2.057, 6.86], [-6.464, 6.638, 6.887], [-6.485, 10.747, 6.871], [-2.206, 2.229, 6.923], [-2.157, 6.42, 6.879], [-10.645, 8.581, 8.376], [-1.931, 4.332, 8.47], [-6.36, 4.378, 8.331], [-6.551, 8.701, 8.514], [1.845, 4.221, 8.48], [-0.049, 0.245, 9.064], [-4.268, 8.846, 9.675], [-4.152, 4.518, 9.704], [-0.819, 1.95, 11.208], [1.317, 4.124, 11.196], [-3.664, 6.733, 11.319], [-8.133, 6.694, 11.337], [-10.498, 9.568, 11.786], [-4.292, 2.967, 11.995], [-7.302, 10.562, 12.049], [0.728, 2.578, 13.314], [2.817, 4.761, 13.353], [-4.762, 7.995, 13.356], [-6.842, 5.754, 13.379], [-2.23, 7.578, 13.666], [-7.239, 8.278, 13.678], [-1.82, 2.91, 13.673], [0.35, 5.051, 13.69], [-4.377, 5.462, 13.698], [-5.052, 10.468, 13.73], [-11.989, 8.668, 13.729], [-9.723, 10.962, 13.769], [-9.595, 8.523, 14.564], [-2.02, 5.251, 14.59], [-4.176, 3.106, 14.61], [-7.408, 10.66, 14.65], [-0.389, 1.496, 14.893], [-5.797, 6.883, 14.905], [-3.638, 9.033, 14.903], [1.765, 3.659, 14.916], [-0.271, 3.526, 15.824], [-5.679, 8.922, 15.834], [-5.921, 4.84, 15.83], [-3.762, 7.003, 15.832], [-7.838, 6.758, 15.835], [-11.326, 10.258, 15.837], [-9.163, 12.424, 15.853], [1.892, 5.689, 15.849], [-1.554, 6.959, 15.863], [-0.317, 5.728, 15.865], [-7.891, 8.959, 15.871], [-2.478, 3.565, 15.868], [-3.714, 4.799, 15.873], [-10.034, 6.82, 15.882], [-11.276, 8.05, 15.884], [-9.117, 10.205, 15.891], [1.764, 3.651, 16.74], [-3.636, 9.041, 16.731], [-0.393, 1.493, 16.73], [-5.798, 6.882, 16.731], [-2.016, 5.265, 17.363], [-7.418, 10.67, 17.372], [-4.179, 3.103, 17.363], [-9.582, 8.51, 17.363], [-2.292, 7.697, 17.903], [-12.019, 8.791, 17.91], [-4.452, 5.539, 17.903], [-9.861, 10.947, 17.911], [0.419, 4.992, 17.905], [-4.978, 10.392, 17.908], [-1.739, 2.832, 17.905], [-7.145, 8.228, 17.906], [0.684, 2.568, 18.482], [-4.718, 7.966, 18.476], [2.847, 4.729, 18.481], [-6.877, 5.801, 18.476], [-0.934, 6.346, 19.058], [-10.661, 7.429, 19.058], [-3.095, 4.185, 19.058], [-8.5, 9.589, 19.059], [-1.054, 4.304, 19.956], [-6.457, 9.707, 19.952], [-3.216, 2.143, 19.956], [-8.619, 7.545, 19.954], [1.158, 4.255, 19.957], [-4.242, 9.656, 19.953], [-1.004, 2.094, 19.957], [-6.404, 7.494, 19.952], [-3.025, 8.439, 19.953], [0.213, 0.877, 19.957], [-5.187, 6.277, 19.953], [2.375, 3.038, 19.957], [-2.976, 6.226, 19.955], [-8.383, 11.633, 19.954], [-5.138, 4.064, 19.954], [-10.545, 9.471, 19.956], [-0.933, 6.346, 20.849], [-10.662, 7.426, 20.847], [-3.094, 4.184, 20.849], [-8.5, 9.59, 20.847], [-4.713, 7.966, 21.427], [2.844, 4.727, 21.433], [-6.878, 5.805, 21.428], [0.684, 2.564, 21.434], [-4.981, 10.39, 21.999], [-1.742, 2.828, 22.008], [-7.139, 8.232, 21.996], [0.422, 4.99, 22.008], [-2.288, 7.702, 22.003], [-12.025, 8.783, 22.001], [-4.448, 5.54, 22.001], [-9.859, 10.949, 22.002], [-2.013, 5.265, 22.544], [-7.42, 10.67, 22.541], [-4.175, 3.103, 22.544], [-9.582, 8.507, 22.533], [-3.631, 9.047, 23.18], [-0.402, 1.484, 23.18], [-5.787, 6.889, 23.168], [1.763, 3.647, 23.186]]}, "structure_relaxed_in_r2scan": {"lattice_angstrom": [[4.324, 4.324, 0.0], [-12.971, 8.647, 0.0], [-0.7, -0.03, 38.685]], "species": ["B", "B", "B", "B", "B", "B", "B", "B", "V", "V", "V", "V", "V", "V", "V", "V", "B", "B", "B", "B", "V", "V", "V", "V", "V", "V", "V", "V", "V", "V", "V", "V", "V", "V", "V", "V", "Te", "Te", "Te", "Te", "Te", "Zn", "Te", "Te", "Zn", "Zn", "Zn", "Zn", "Te", "Te", "Te", "Te", "Te", "Zn", "Zn", "Zn", "Zn", "Zn", "Te", "Te", "Te", "Te", "Te", "Zn", "Zn", "Zn", "Zn", "Zn", "Te", "Te", "Te", "Te", "Te", "Zn", "Zn", "Zn", "Zn", "Zn", "Te", "Te", "Te", "Te", "Te", "Zn", "Zn", "Zn", "Zn", "Zn", "Te", "Te", "Te", "Te", "Te", "Zn", "Zn", "Zn", "Zn", "Zn", "Te", "Te", "Te", "Te", "Te", "Zn", "Zn", "Zn", "Te", "Zn", "Te", "Te", "Te", "Te", "Te", "V", "V", "V", "V", "V", "V", "V", "V", "V", "V", "V", "V", "V", "V", "V", "V", "B", "B", "B", "B", "V", "V", "V", "V", "V", "V", "V", "V", "B", "B", "B", "B", "B", "B", "B", "B", "B", "B", "B", "B", "V", "V", "V", "V", "V", "V", "V", "V", "V", "V", "V", "V", "V", "V", "V", "V", "B", "B", "B", "B", "V", "V", "V", "V", "B", "B", "B", "B", "B", "B", "B", "B", "V", "V", "V", "V", "B", "B", "B", "B", "V", "V", "V", "V", "V", "V", "V", "V", "V", "V", "V", "V", "V", "V", "V", "V", "B", "B", "B", "B"], "cartesian_positions_angstrom": [[-7.159, 9.004, -14.697], [-10.583, 8.055, -14.691], [-8.401, 10.242, -14.685], [-2.998, 4.831, -14.659], [-0.856, 6.98, -14.643], [-9.346, 6.814, -14.683], [0.38, 5.741, -14.635], [-1.763, 3.593, -14.638], [-7.13, 6.786, -14.662], [-10.62, 10.271, -14.638], [-5.218, 4.877, -14.654], [-4.967, 8.95, -14.638], [0.444, 3.535, -14.614], [-3.052, 7.04, -14.609], [-8.459, 12.439, -14.622], [-1.729, 1.375, -14.584], [-5.086, 6.935, -13.71], [0.31, 1.49, -13.671], [-2.946, 9.083, -13.694], [2.484, 3.649, -13.664], [-8.861, 8.522, -13.477], [-3.484, 3.134, -13.392], [-1.31, 5.288, -13.313], [-6.717, 10.692, -13.372], [-6.527, 8.306, -12.552], [-11.199, 8.768, -12.535], [-3.744, 5.464, -12.542], [-9.089, 10.839, -12.511], [-8.682, 6.182, -12.475], [-1.475, 7.755, -12.472], [1.038, 5.035, -12.483], [-1.083, 2.917, -12.468], [-6.198, 5.888, -12.197], [1.372, 2.575, -12.106], [-3.994, 7.98, -12.103], [3.567, 4.719, -12.072], [-8.916, 8.522, -10.861], [-3.18, 2.87, -10.799], [-2.028, 5.908, -10.639], [-7.821, 11.898, -10.425], [-5.532, 9.228, -10.304], [-0.127, 1.776, -9.964], [1.824, 3.961, -9.933], [-6.208, 4.988, -9.818], [-4.138, 4.326, -8.485], [-3.933, 8.603, -8.339], [0.165, 4.38, -7.988], [-8.624, 8.74, -8.144], [-0.087, 2.013, -7.066], [-8.62, 6.475, -6.872], [-8.662, 10.958, -6.9], [-0.003, 6.619, -6.824], [-4.242, 6.482, -6.885], [-6.486, 10.809, -5.35], [-2.162, 6.486, -5.35], [-6.486, 6.486, -5.35], [2.162, 2.162, -5.35], [-2.162, 2.162, -5.35], [-10.809, 8.647, -3.822], [-2.162, 8.647, -3.822], [-6.486, 8.647, -3.822], [2.162, 4.324, -3.822], [-2.162, 4.324, -3.822], [-4.324, 8.647, -2.293], [0.0, 4.324, -2.293], [-4.324, 4.324, -2.293], [-8.647, 8.647, -2.293], [4.324, 4.324, -2.293], [-8.647, 6.486, -0.764], [0.0, 6.486, -0.764], [-4.324, 6.486, -0.764], [-8.647, 10.809, -0.764], [0.0, 2.162, -0.764], [-2.162, 6.486, 0.764], [2.162, 2.162, 0.764], [-2.162, 2.162, 0.764], [-6.486, 6.486, 0.764], [-6.486, 10.809, 0.764], [-2.162, 8.647, 2.293], [2.162, 4.324, 2.293], [-2.162, 4.324, 2.293], [-6.486, 8.647, 2.293], [-10.809, 8.647, 2.293], [0.0, 4.324, 3.822], [-8.647, 8.647, 3.822], [4.324, 4.324, 3.822], [-4.324, 4.324, 3.822], [-4.324, 8.647, 3.822], [0.0, 6.486, 5.35], [-8.647, 10.809, 5.35], [0.0, 2.162, 5.35], [-4.324, 6.486, 5.35], [-8.647, 6.486, 5.35], [2.156, 2.069, 6.864], [-6.463, 6.66, 6.889], [-6.489, 10.777, 6.883], [-2.203, 2.233, 6.926], [-2.167, 6.426, 6.879], [-10.657, 8.606, 8.38], [-1.952, 4.348, 8.452], [-6.377, 4.393, 8.324], [-6.566, 8.718, 8.503], [1.863, 4.222, 8.469], [-0.052, 0.293, 9.147], [-4.284, 8.834, 9.692], [-4.17, 4.518, 9.704], [-0.913, 2.008, 11.201], [1.359, 4.044, 11.208], [-3.642, 6.729, 11.356], [-8.113, 6.715, 11.356], [-10.527, 9.556, 11.829], [-4.359, 2.993, 12.03], [-7.232, 10.484, 12.067], [0.698, 2.561, 13.321], [2.834, 4.762, 13.346], [-4.748, 7.979, 13.371], [-6.847, 5.759, 13.376], [-2.246, 7.584, 13.695], [-7.225, 8.254, 13.694], [-1.806, 2.906, 13.733], [0.369, 5.035, 13.723], [-4.368, 5.458, 13.719], [-5.027, 10.458, 13.761], [-11.994, 8.653, 13.776], [-9.717, 10.97, 13.798], [-9.591, 8.51, 14.579], [-2.002, 5.25, 14.606], [-4.154, 3.096, 14.635], [-7.408, 10.66, 14.674], [-0.382, 1.488, 14.916], [-5.789, 6.868, 14.919], [-3.627, 9.022, 14.921], [1.77, 3.645, 14.923], [-0.255, 3.51, 15.845], [-5.671, 8.912, 15.855], [-5.91, 4.826, 15.855], [-3.755, 6.994, 15.859], [-7.826, 6.744, 15.86], [-11.319, 10.256, 15.858], [-9.164, 12.414, 15.872], [1.904, 5.682, 15.862], [-1.545, 6.952, 15.891], [-0.306, 5.719, 15.89], [-7.884, 8.942, 15.886], [-2.462, 3.562, 15.895], [-3.703, 4.794, 15.891], [-10.022, 6.81, 15.901], [-11.265, 8.046, 15.908], [-9.114, 10.19, 15.913], [1.77, 3.644, 16.751], [-3.628, 9.033, 16.741], [-0.385, 1.484, 16.748], [-5.789, 6.871, 16.739], [-2.003, 5.256, 17.374], [-7.412, 10.66, 17.37], [-4.168, 3.095, 17.371], [-9.575, 8.5, 17.37], [-2.281, 7.688, 17.911], [-12.01, 8.777, 17.916], [-4.44, 5.527, 17.911], [-9.851, 10.938, 17.916], [0.425, 4.987, 17.918], [-4.972, 10.386, 17.91], [-1.734, 2.827, 17.916], [-7.138, 8.222, 17.907], [0.692, 2.56, 18.492], [-4.709, 7.955, 18.485], [2.854, 4.722, 18.492], [-6.872, 5.796, 18.487], [-0.927, 6.338, 19.072], [-10.655, 7.422, 19.064], [-3.088, 4.176, 19.074], [-8.495, 9.581, 19.065], [-1.046, 4.299, 19.962], [-6.45, 9.7, 19.95], [-3.208, 2.136, 19.966], [-8.614, 7.538, 19.955], [1.164, 4.249, 19.965], [-4.235, 9.646, 19.951], [-0.998, 2.086, 19.965], [-6.398, 7.484, 19.952], [-3.018, 8.43, 19.956], [0.217, 0.873, 19.96], [-5.181, 6.267, 19.954], [2.378, 3.034, 19.96], [-2.968, 6.218, 19.966], [-8.377, 11.627, 19.955], [-5.131, 4.055, 19.958], [-10.539, 9.467, 19.956], [-0.926, 6.337, 20.858], [-10.657, 7.42, 20.841], [-3.087, 4.177, 20.857], [-8.495, 9.584, 20.842], [-4.707, 7.958, 21.419], [2.853, 4.721, 21.433], [-6.869, 5.795, 21.419], [0.688, 2.56, 21.438], [-4.977, 10.385, 21.991], [-1.733, 2.822, 22.018], [-7.133, 8.228, 21.99], [0.429, 4.983, 22.02], [-2.283, 7.689, 22.01], [-12.017, 8.776, 22.0], [-4.442, 5.531, 22.008], [-9.851, 10.941, 22.003], [-2.008, 5.258, 22.564], [-7.413, 10.665, 22.529], [-4.166, 3.09, 22.56], [-9.577, 8.503, 22.535], [-3.635, 9.038, 23.166], [-0.395, 1.472, 23.186], [-5.784, 6.888, 23.158], [1.776, 3.64, 23.189]]}}], "notes_on_the_results": {"notes": ["in cells 1, 2 and 3 the two interfaces together are rich in the semiconductor's anions, as the search could choose among a face's endings and add atoms; a real contact with fewer to draw on could have another barrier", "the search could add or remove atoms at the chemical potentials given, as if from a reservoir, and the interface energy includes what that gained; had the two crystals been their only source, with pure elements left over, the same cells would give 3.22 J/m², or less if those elements reacted in turn", "the calculated gap is 0.2 to 0.4 eV narrower than the measured one"]}, "run_times": ["structure search with the learned potential PET-MAD, 3 runs (157 to 239 atoms): 709 to 1,211 s each on 16 vCPUs (Intel Xeon).", "r²SCAN relaxation in our DFT code (157 atoms): 296 s on 16 vCPUs (AMD EPYC).", "r²SCAN single point in our DFT code (157 atoms): 749 s on 16 vCPUs (Intel Xeon).", "r²SCAN relaxation in our DFT code, 2 runs (213 to 239 atoms): 201 to 852 s each on 60 vCPUs (AMD EPYC, Intel Xeon).", "r²SCAN single point in our DFT code, 2 runs (213 to 239 atoms): 127 to 161 s each on 60 vCPUs (AMD EPYC)."]}